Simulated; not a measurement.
{"formula": "HfPtAu", "space_group": "I4mm", "property": "plasma frequency and Fermi velocity", "method": {"name": "r²SCAN", "program": "The DFT code and BoltzTraP2 26.3.1", "known_error": "In our tests on 28 metals, its plasma frequencies missed the measured ones by 13% in the median and were mostly too high, most of all in the magnets Fe and FeSn, at 1.7 and 2.6 times the measured."}, "notes": ["BoltzTraP2 interpolated the bands from 338 irreducible k-points. The sums over the Fermi surface are at 300 K, without spin–orbit coupling. The plasma frequency is Drude's, unscreened. All electrons are taken to have one mean free path λ, which isn't calculated. Correlations that make electrons heavier are left out."], "structure": {"cell": {"a": 3.496, "c": 8.687}, "sites": [["Hf", "2a", 0, 0, 0], ["Pt", "2a", 0, 0, 0.3478], ["Au", "2a", 0, 0, 0.6722]], "relaxed_in": "r²SCAN", "starting_structure": "a calculated one from the Open Quantum Materials Database"}, "values": {"plasma_frequency_eV": 4.7, "rms_fermi_velocity_1e5_m_per_s": 6.97, "resistivity_times_mean_free_path_1e-16_ohm_m2": 16.0, "lowest_plasma_frequency_eV": 4.17, "highest_plasma_frequency_eV": 4.94, "resistivity_times_mean_free_path_along_best_axis_1e-16_ohm_m2": 15.0, "resistivity_times_mean_free_path_along_worst_axis_1e-16_ohm_m2": 18.4}, "ground_state": {"method": "r²SCAN", "program": "dft", "energy_above_hull_meV_per_atom": 6, "magnetic_order": "none"}, "notes_on_the_results": {"notes": ["The plasma frequency is 4.94 eV in the ab plane and 4.17 along c, with a root mean square of 4.70. On their own k-mesh, these sums have 0.31 states per eV and atom at the Fermi level.", "The resistivity times λ is 15.0 × 10⁻¹⁶ Ω m² in the ab plane and 18.4 along c, with a harmonic mean of 16.0.", "The remaining notes are on the crystal's structure and ground state.", "The crystal lies 6 meV per atom above another structure of this formula, one from OQMD in space group P4/nmm."]}, "run_times": {"this_property": ["r²SCAN single point with band energies, 3 runs (3 atoms, 864 k-points): from 12 s (bands at 153 k-points) to 16 s (bands at 320 k-points) on 4 vCPUs (AMD EPYC), summing to 42 s.", "BoltzTraP2, band interpolation and Boltzmann transport, 2 runs (3 atoms, 1 band): 5 s (153 irreducible k-points) and 6 s (338 irreducible k-points) on 4 vCPUs (AMD EPYC).", "Together these used 3.5 vCPU-minutes."]}}